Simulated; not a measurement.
{"formula": "PbZrO3", "space_group": "Pbam", "property": "a dopant's or impurity's charge states, levels and formation energy", "of": {"defect": "Ba on Zr's site"}, "series": ["Guests on Zr's site in PbZrO3 (Pbam)", "Ba on Zr's site in different crystals"], "results": {"r²SCAN": {"method": {"name": "r²SCAN supercell at one k-point, searched from several starting structures in PBEsol, corrected for its size, and set against HSE06's band edges", "program": "VASP 6.6.1 for the supercells and the alignment of the band edges, and our DFT code for the host's permittivities, gap in HSE06 and competing phases, with our own scripts for the search, the relaxations and the size correction", "known_error": "As it's run here, against 16 measured levels of s and p elements on a site (12 in Si or Ge), this method was 0.09 eV off on average, or 7% of the gap (34% at worst), where guessing mid-gap is 31% off. That passed our mark. It gave no value for 2 more. The tests of the method as it's run here weren't blind: the calculation, and our rules for which values count, were refined after results on those cases had been seen, though nothing was fitted to them. Formation energies were checked only for 8 interstitial 3d metals in Si, and were 0.43 eV (16%) from measured ones on average, and mostly too low.", "formation_energies": "They are VASP's, and aren't shifted to our DFT code's, since no repeat in that code gave one. Only one of the host's elements is set by our DFT code's formation energy of the host. VASP's PAW files here are lighter, and on 247 binary compounds such files' formation energies differed from our DFT code's by 2% on average, but by up to 0.6 eV an ion in oxides."}, "values": {"stable_charges": null, "transition_levels": null, "formation_energy_with_fermi_level_at_valence_band_top_eV": null, "formation_energy_with_fermi_level_in_mid_gap_eV": null}}, "HSE06": {"method": {"name": "HSE06 supercell at one k-point, with the atoms relaxed from where r²SCAN left them after a search in PBEsol, and corrected for its size", "program": "Our DFT code, after the semilocal runs in VASP 6.6.1, with our own scripts for the search, the relaxations and the size correction", "known_error": "As it's run here, against 18 measured levels of s and p elements on a site (13 in Si or Ge), this method was 0.08 eV off on average, or 9% of the gap (36% at worst), and mostly too high, where guessing mid-gap is 32% off. That passed our mark. The tests of the method as it's run here weren't blind: the calculation, and our rules for which values count, were refined after results on those cases had been seen, though nothing was fitted to them."}, "values": {"stable_charges": null, "transition_levels": null}}, "DD-RSH-CAM": {"method": {"name": "DD-RSH-CAM supercell at one k-point, with the atoms relaxed from where r²SCAN left them after a search in PBEsol, and corrected for its size", "program": "Our DFT code, after the semilocal runs in VASP 6.6.1, with our own scripts for the search, the relaxations and the size correction", "known_error": "As it's run here, against 16 measured levels of s and p elements on a site (13 in Si or Ge), this method was 0.10 eV off on average, or 10% of the gap (42% at worst), and mostly too high, where guessing mid-gap is 31% off. That passed our mark. It gave no value for 2 more. The tests of the method as it's run here weren't blind: the calculation, and our rules for which values count, were refined after results on those cases had been seen, though nothing was fitted to them."}, "values": {"stable_charges": null, "transition_levels": null}}}, "agreement": "No functional gave this defect settled charges or levels, so there are none to compare.", "explaining_quantities": {"about": "These are for the first supercell, and the charges that came out stable, except those whose energy is only an estimate. Each functional relaxes from the last one's structure, and stops once it's predicted to gain under 8 meV more (16 in r²SCAN, after its first step), so distances may be a few hundredths of an Å off its own minimum, or still the last one's. One k-point can split bonds that should be equal, by as much as 6% for a soft centre in a narrow gap, and so a splitting of that size doesn't show a real distortion. A guest's move off its site may be false too. Orbitals are Kohn–Sham ones at the supercell's one k-point, which misses the band edges, and count from that functional's own valence-band top with no correction for the cell's charge, so they aren't transition levels. The nearest atoms needn't all be bonded.", "host_band_edges_on_r²SCAN's_structure_with_the_mean_potentials_aligned": {"r²SCAN": {"valence_band_top_eV": 0.0, "conduction_band_bottom_eV": 3.27}, "HSE06": {"valence_band_top_eV": -0.44, "conduction_band_bottom_eV": 3.41}}, "r²SCAN": {"moments_and_shares": "within VASP's atomic spheres", "nearest_atoms_of_the_replaced_atom_Å": {"O": [2.05, 2.06, 2.1, 2.11, 2.16, 2.21]}, "by_charge": {"+4": {"is_settled": false, "nearest_atoms_Å": {"O": [2.5, 2.55, 2.58, 2.61, 2.65, 2.65]}, "guest_off_its_site_Å": 0.37, "largest_move_of_a_host_atom_Å": 1.13, "the_cell's_moment_μB": 0, "highest_filled_orbital": {"eV": 0.02, "percent_on_the_guest": 0}, "lowest_empty_orbital": {"eV": 1.33, "percent_on_the_guest": 0}}, "+2": {"is_settled": false, "nearest_atoms_Å": {"O": [2.5, 2.51, 2.54, 2.56, 2.58, 2.64]}, "guest_off_its_site_Å": 0.4, "largest_move_of_a_host_atom_Å": 1.04, "the_cell's_moment_μB": 0, "highest_filled_orbital": {"eV": 0.07, "percent_on_the_guest": 0}, "lowest_empty_orbital": {"eV": 1.61, "percent_on_the_guest": 0}}, "0": {"is_settled": false, "nearest_atoms_Å": {"O": [2.49, 2.5, 2.51, 2.57, 2.62, 2.67]}, "guest_off_its_site_Å": 0.44, "largest_move_of_a_host_atom_Å": 0.9, "the_cell's_moment_μB": 0, "highest_filled_orbital": {"eV": 0.05, "percent_on_the_guest": 0}, "lowest_empty_orbital": {"eV": 1.71, "percent_on_the_guest": 0}}, "-2": {"is_settled": false, "nearest_atoms_Å": {"O": [2.42, 2.43, 2.45, 2.59, 2.59, 2.67]}, "guest_off_its_site_Å": 0.39, "largest_move_of_a_host_atom_Å": 0.82, "the_cell's_moment_μB": 0, "highest_filled_orbital": {"eV": 0.08, "percent_on_the_guest": 1}, "lowest_empty_orbital": {"eV": 3.83, "percent_on_the_guest": 1}}}}, "HSE06": {"moments_and_shares": "Hirshfeld's and Voronoi's, in our DFT code", "nearest_atoms_of_the_replaced_atom_Å": {"O": [2.03, 2.05, 2.09, 2.11, 2.16, 2.22]}, "by_charge": {"+4": {"is_settled": false, "nearest_atoms_Å": {"O": [2.51, 2.57, 2.6, 2.61, 2.67, 2.67]}, "guest_off_its_site_Å": 0.38, "largest_move_of_a_host_atom_Å": 1.16, "the_cell's_moment_μB": 0, "highest_filled_orbital": {"eV": -0.04, "percent_on_the_guest": 0}, "lowest_empty_orbital": {"eV": 2.37, "percent_on_the_guest": 0}}, "+2": {"is_settled": false, "nearest_atoms_Å": {"O": [2.51, 2.52, 2.52, 2.57, 2.59, 2.66]}, "guest_off_its_site_Å": 0.41, "largest_move_of_a_host_atom_Å": 1.07, "the_cell's_moment_μB": 0, "highest_filled_orbital": {"eV": -0.01, "percent_on_the_guest": 0}, "lowest_empty_orbital": {"eV": 2.6, "percent_on_the_guest": 0}}, "0": {"is_settled": false, "nearest_atoms_Å": {"O": [2.49, 2.49, 2.51, 2.57, 2.62, 2.67]}, "guest_off_its_site_Å": 0.43, "largest_move_of_a_host_atom_Å": 0.89, "the_cell's_moment_μB": 0, "highest_filled_orbital": {"eV": -0.03, "percent_on_the_guest": 0}, "lowest_empty_orbital": {"eV": 2.61, "percent_on_the_guest": 0}}, "-2": {"is_settled": false, "nearest_atoms_Å": {"O": [2.41, 2.43, 2.43, 2.58, 2.59, 2.66]}, "guest_off_its_site_Å": 0.37, "largest_move_of_a_host_atom_Å": 0.81, "the_cell's_moment_μB": 0, "highest_filled_orbital": {"eV": -0.06, "percent_on_the_guest": 1}, "lowest_empty_orbital": {"eV": 4.5, "percent_on_the_guest": 2}}}}}, "structure": {"host": {"relaxed_in": "r²SCAN", "relaxed_by": "our DFT code", "cell": {"a": 5.916, "b": 11.826, "c": 8.22}, "sites": [["Pb", "4g", 0.2027, 0.1301, 0], ["Pb", "4h", 0.1936, 0.1242, 0.5], ["Zr", "8i", 0.2397, 0.3762, 0.2504], ["O", "4e", 0, 0, 0.2963], ["O", "4f", 0, 0.5, 0.2687], ["O", "4g", 0.1987, 0.9032, 0], ["O", "4h", 0.2235, 0.8446, 0.5], ["O", "8i", 0.0328, 0.2382, 0.2205]], "starting_structure": "a measured one from the Crystallography Open Database"}, "defect_in_r²SCAN": {"supercell_vectors_Å": [[-5.916, 0.0, 8.22], [5.916, 0.0, 8.22], [0.0, 11.826, 0.0]], "the_16_nearest_atoms_from_the_guest_by_charge_Å": {"+4, not settled": [["O", 0.92, 0.52, -2.27], ["O", -0.67, -2.46, -0.03], ["O", 1.94, 1.59, 0.59], ["O", -0.92, 2.21, 1.05], ["O", 0.62, -1.06, 2.35], ["O", 2.31, -1.29, -0.14], ["Pb", -2.83, -0.17, -2.04], ["Pb", -2.88, 0.02, 2.15], ["Pb", 3.03, -0.18, 1.93], ["Pb", 0.02, -3.1, 1.9], ["Pb", 0.62, 2.96, -2.03], ["Pb", 0.9, 2.95, 1.95], ["Pb", 3.12, -0.08, -2.0], ["Pb", 0.18, -3.06, -2.15], ["Zr", -2.54, 3.07, 0.1], ["O", -3.78, -1.4, -0.19]], "+2, not settled": [["O", 0.98, 0.67, -2.21], ["O", -0.67, -2.42, 0.17], ["O", -1.66, 1.46, 1.24], ["O", 0.68, -0.52, 2.41], ["O", 1.85, 1.66, 0.69], ["O", 2.31, -1.28, -0.05], ["Pb", -2.88, -0.07, -2.06], ["Pb", 2.95, -0.06, 2.0], ["Pb", 0.62, 3.01, -1.88], ["Pb", 3.12, -0.07, -1.88], ["Pb", 0.21, -3.11, -1.88], ["Pb", -3.1, 0.02, 1.93], ["Pb", 0.39, -2.94, 2.17], ["Pb", 0.67, 2.87, 2.39], ["O", -3.61, -1.16, 0.03], ["Zr", 0.36, -0.07, -3.96]], "0, not settled": [["O", 1.05, 0.61, -2.18], ["O", -0.66, -2.41, 0.13], ["O", -1.26, 1.85, 1.13], ["O", 0.72, -0.52, 2.42], ["O", 1.94, 1.63, 0.67], ["O", 2.35, -1.27, -0.04], ["Pb", -2.86, -0.09, -2.04], ["Pb", -2.78, 0.1, 2.16], ["Pb", 0.66, 3.0, -1.87], ["Pb", 3.0, -0.08, 2.01], ["Pb", 0.21, -3.1, -1.91], ["Pb", 0.28, -2.94, 2.17], ["Pb", 0.61, 2.84, 2.24], ["Pb", 3.19, -0.09, -1.86], ["O", -3.69, -1.33, -0.05], ["O", -1.0, -1.42, -3.56]], "-2, not settled": [["O", -0.78, -2.29, 0.11], ["O", -1.28, 1.77, 1.08], ["O", 0.98, 0.57, -2.17], ["O", 1.9, 1.59, 0.74], ["O", 0.68, -0.62, 2.42], ["O", 2.33, -1.3, -0.04], ["Pb", -2.93, -0.13, -1.98], ["Pb", 0.63, 2.98, -1.86], ["Pb", 2.95, -0.11, 2.04], ["Pb", -2.84, 0.06, 2.2], ["Pb", 0.57, 2.84, 2.23], ["Pb", 0.13, -3.13, -1.91], ["Pb", 3.14, -0.1, -1.91], ["Pb", 0.11, -3.04, 2.13], ["Zr", -2.61, 2.99, 0.28], ["Zr", 0.33, -0.07, -3.98]]}}}, "notes": {"on all the methods": ["The perfect crystal gains by a distortion that a defect or a carrier set off in another calculation, so it is probably unstable at 0 K. These numbers count from the undistorted form, and a state whose cell has taken up that distortion comes out too low.", "Charges from +4 to −2 were calculated, in a supercell of 80 atoms whose images lie 10.1 Å apart. There, at one mean-value k-point, away from Γ, VASP relaxed 77 defect structures with PBEsol, and then, with r²SCAN, the best at each charge that the defect held. A relaxation stops, often at its first step in the second functional, once it is predicted to gain under 4 meV more in the first or 8 meV in the second (16 after its first step), and that gain is counted. One that runs out of steps may have up to 50 meV left. The size correction (after Kumagai and Oba) uses a static permittivity of 46 to 157 by axis.", "Every value leaves out spin–orbit coupling, which in r²SCAN narrows the host's gap by 0.29 eV (9%).", "The host was relaxed with its symmetry kept. On a coarser k-mesh that both codes took, VASP's gap with the supercell's PAW files differs from our DFT code's in HSE06 by +0.016 eV (+0.4%), and in DD-RSH-CAM by +0.048 eV (+1.1%). The conduction-band bottom is set by our DFT code's gap, so depths below it from VASP's cells would change by as much against VASP's own.", "DD-RSH-CAM's share of exact exchange comes from the electronic permittivity in r²SCAN, and wasn't made self-consistent. Fitted to the screening in the random-phase approximation on r²SCAN's bands, its inverse range is 1.36 Å⁻¹.", "The search can miss a lower structure. In the quickest 59 settled defects of a random sample, twelve further random starting structures at each charge that they held lowered the least energy at some Fermi level by over 0.1 eV in 8, in r²SCAN's first supercell, and by up to 1.3 eV (26% of that gap). This record's search had no such random structures.", "To scale any error here, 0.1 eV is 2.6% of this crystal's gap in HSE06. The tests and other runs of ours that the methods' notes cite mostly used earlier builds of the programs."], "on r²SCAN": ["The band edges are HSE06's, by our DFT code, 3.9 eV apart, with the top placed by VASP. Aligned by the mean electrostatic potential, HSE06's valence-band top lies 0.45 eV below r²SCAN's, and its conduction-band bottom 0.14 eV above r²SCAN's, whose gap is 3.27 eV with the supercell's settings. Unless it is said below, a deep level stays put while those edges move, so its depth changes by that edge's shift.", "The defect's levels aren't settled, since at a charge of +3 a rearrangement reached the far half of the cell. Started from the same rearrangement, the perfect supercell gains nothing that matters in PBEsol, so the rearrangement is the defect's own, and reaches too far for this cell.", "The study goes on without counting those runs of the defect, so none of the numbers below is settled. That leaves no calculated state at a charge of +3, though one there may be stable. It may lie far lower, so any formation energy below may be far too high, and any charge beyond those that were calculated is a guess. As the Fermi level rises through the gap, the defect's charge goes from +4 to +2, then 0, then −2. (+4/+2) isn't settled: at a charge of +3, a state that holds its electron may be missing. Whatever that state's energy, the charges +4 and +2 cross 0.87 eV above the valence-band top and 2.98 eV below the conduction-band bottom. The charge of +2 may not be stable at all, since the state at a charge of +3 may lie lower. (+2/0) lies 0.91 eV above the valence-band top and 2.94 eV below the conduction-band bottom. It takes more than one electron at once (negative U), and there the charge +1 lies 0.27 eV higher. (0/−2) lies 0.97 eV above the valence-band top and 2.88 eV below the conduction-band bottom. It takes more than one electron at once (negative U), and there the charge −1 lies 0.15 eV higher with its hole self-trapped (and its self-interaction taken out).", "At a charge of −2, it has 6 O at 2.42 to 2.67 Å, where Zr had 6 O at 2.04 to 2.21 Å, and lies 0.4 Å off the site, and 2 O atoms have moved 0.6 to 0.8 Å away from the defect's site. At a charge of 0, it has 6 O at 2.49 to 2.67 Å, where Zr had 6 O at 2.04 to 2.21 Å, and lies 0.4 Å off the site, and 3 O atoms have moved 0.7 to 0.9 Å away from the defect's site. At a charge of +2, it has 6 O at 2.50 to 2.64 Å, where Zr had 6 O at 2.04 to 2.21 Å, and lies 0.4 Å off the site, and 2 O atoms have moved 0.8 to 1.0 Å away from the defect's site. At a charge of +4, it has 6 O at 2.50 to 2.65 Å, where Zr had 6 O at 2.04 to 2.21 Å, and lies 0.4 Å off the site, and 2 O atoms have moved 0.9 to 1.1 Å away from the defect's site.", "Formation energy, not settled: 2.10 eV with the Fermi level in mid-gap (0.45 eV at the valence-band top and −1.75 eV at the conduction-band bottom), under the conditions of growth that favour the defect most, with chemical potentials, counted from the elements at 0 K, of −5.64 eV for Ba and −9.04 eV for Zr, in equilibrium with O₂ gas at 1000 K and 1 bar, solid BaZrO₃ from the Materials Project and solid ZrO₂ from the Materials Project. Where the energy is below zero, the defect would form until it had moved the Fermi level. These energies put the crystal 34 meV per atom above its competing phases of other formulas, so it is taken as level with them, which narrows the chemical potentials' range or fixes them.", "At a charge of +2 the defect can capture an electron from the conduction-band bottom, which frees 2.67 eV. Its luminescence isn't settled, since its levels aren't, so these numbers are only for information. The atoms then move, by 5.2 amu^½ Å in mass-weighted distance, and give 1.10 eV to phonons, so the emission peaks at 1.57 eV. Of that relaxation, 0.15 eV is the correction for the cell's size, mostly for the ions' polarisation beyond it. The motion and its forces are only those within the cell. By the forces that set off that motion, the phonons' mean energy is 37 meV, and so the Huang–Rhys factor is 30. That makes the band 0.48 eV wide at half its height in the cold, and 0.61 eV at 300 K. The two states' parabolas cross 0.56 eV up, which is the classical barrier to capture without light. Any error in HSE06's gap passes into these energies. This capture is at the level (+2/+1), 1.18 eV above the valence-band top and 2.67 eV below the conduction-band bottom. That isn't among the levels above, since the state at a charge of +1 misses being stable by 0.27 eV where it comes nearest. In that state, with one unpaired electron and 71% of the atoms' spin on one Pb and three O, it has 6 O at 2.48 to 2.65 Å, where Zr had 6 O at 2.04 to 2.21 Å, and lies 0.4 Å off the site, and 2 O atoms have moved 0.8 to 0.9 Å away from the defect's site.", "At a charge of +4, +2 and 0 at least one starting structure didn't settle, or moved atoms too far out for this cell, and is left out.", "These further numbers aren't settled. A state at a charge of +3 isn't counted, since a rearrangement reached the far half of the cell. If it is counted, then by r²SCAN's own states, at +4, +3, +2, +1, 0, −1 and −2, without the trapped one, the metastable (+4/+3) lies 1.08 eV above the valence-band top, and the uncounted state at a charge of +3 misses being stable by 0.21 eV.", "The chemical potentials rest on energies at 0 K in r²SCAN, by our DFT code, of the elements, the host and any competing phases, each relaxed within its symmetry and searched for lower magnetic states in small cells. Those phases were picked from lists of known and predicted crystals by earlier calculations and learned potentials' estimates, so one may have been missed. Unmeasured cells that seem to be only the host with a little of the guest weren't counted.", "This Ba has no valence electron left to give once the defect's charge is −2, so at 0, +2 and +4 the further holes are on the host's atoms.", "Only the nearest neighbours are listed, so longer bonds may be left out."], "on HSE06": ["The defect's levels aren't settled, since at a charge of +3 a rearrangement reached the far half of the cell. Started from the same rearrangement, the perfect supercell gains nothing that matters in PBEsol, so the rearrangement is the defect's own, and reaches too far for this cell. The study goes on without counting those runs of the defect, so none of the numbers below is settled. That leaves no calculated state at a charge of +3, though one there may be stable. It may lie far lower, so any formation energy below may be far too high, and any charge beyond those that were calculated is a guess.", "Our DFT code then relaxed the perfect cell and eight of the defect's structures in HSE06, on the same lattice. The perfect cell's atoms moved by up to 0.05 Å, which gained 0.08 eV, and the defect's structures were given the same moves beforehand. The valence-band top and the gap of 3.92 eV are HSE06's by our DFT code for the crystal's own cell, whose atoms were relaxed likewise, but on a k-mesh and with its symmetry kept. That widened the gap by 0.07 eV.", "At each structure's end our DFT code searched for a lower electronic state, with the net spin free. The atoms were held in that search, so it can miss a state that is lower only once they have moved. For the states that count it found none more than 0.03 eV lower.", "As the Fermi level rises through the gap, the defect's charge goes from +4 to +2, then 0, then −2. (+4/+2) isn't settled: at a charge of +3, a state that holds its electron may be missing. Whatever that state's energy, the charges +4 and +2 cross 0.88 eV above the valence-band top and 3.05 eV below the conduction-band bottom. The charge of +2 may not be stable at all, since the state at a charge of +3 may lie lower. (+2/0) lies 0.88 eV above the valence-band top and 3.05 eV below the conduction-band bottom. It takes more than one electron at once (negative U), and there the charge +1 lies 0.41 eV higher. (0/−2) lies 0.93 eV above the valence-band top and 3.00 eV below the conduction-band bottom. It takes more than one electron at once (negative U), and there the charge −1 lies 0.35 eV higher.", "Counting from the valence-band top, the study from r²SCAN's energies, in HSE06's gap of 3.85 eV on r²SCAN's structure, has (+4/+2) unsettled at 0.87 eV; (+2/0) at 0.91 eV; (0/−2) at 0.97 eV.", "At a charge of −2, it has 6 O at 2.41 to 2.66 Å, where Zr had 6 O at 2.03 to 2.23 Å, and lies 0.4 Å off the site, and one O atom has moved 0.8 Å away from the defect's site. At a charge of 0, it has 6 O at 2.49 to 2.67 Å, where Zr had 6 O at 2.03 to 2.23 Å, and lies 0.4 Å off the site, and 4 O atoms have moved 0.7 to 0.9 Å away from the defect's site. At a charge of +2, it has 6 O at 2.51 to 2.66 Å, where Zr had 6 O at 2.03 to 2.23 Å, and lies 0.4 Å off the site, and 2 O atoms have moved 0.8 to 1.1 Å away from the defect's site. At a charge of +4, it has 6 O at 2.51 to 2.67 Å, where Zr had 6 O at 2.03 to 2.23 Å, and lies 0.4 Å off the site, and one O atom has moved 1.2 Å away from the defect's site.", "The defect's own relaxation in HSE06 gained 0.21 eV at +4, 0.15 eV at +2, 0.12 eV at +1, 0.09 eV at 0, 0.07 eV at −1 and 0.04 eV at −2.", "At a charge of +2 the defect can capture an electron from the conduction-band bottom, which frees 2.63 eV. Its luminescence isn't settled, since its levels aren't, so these numbers are only for information. The atoms then move, by 5.3 amu^½ Å in mass-weighted distance, and give 1.38 eV to phonons, so the emission peaks at 1.26 eV. Of that relaxation, 0.18 eV is the correction for the cell's size, mostly for the ions' polarisation beyond it. The motion and its forces are only those within the cell. By the forces that set off that motion, the phonons' mean energy is 45 meV, and so the Huang–Rhys factor is 30. That makes the band 0.59 eV wide at half its height in the cold, and 0.70 eV at 300 K. The two states' parabolas cross 0.29 eV up, which is the classical barrier to capture without light. Any error in HSE06's gap passes into these energies. This capture is at the level (+2/+1), 1.29 eV above the valence-band top and 2.63 eV below the conduction-band bottom. That isn't among the levels above, since the state at a charge of +1 misses being stable by 0.41 eV where it comes nearest. In that state, with one unpaired electron and 73% of the atoms' spin on one Pb and three O, it has 6 O at 2.49 to 2.66 Å, where Zr had 6 O at 2.03 to 2.23 Å, and lies 0.4 Å off the site, and 2 O atoms have moved 0.8 to 1.0 Å away from the defect's site.", "At a charge of +4, +2 and 0 at least one starting structure didn't settle, or moved atoms too far out for this cell, and is left out.", "These further numbers aren't settled. A state at a charge of +3 isn't counted, since a rearrangement reached the far half of the cell before the hybrid's own relaxation. If it is counted, then by HSE06's own states, at +4, +3, +2, +1, 0, −1 and −2, the metastable (+4/+3) lies 1.20 eV above the valence-band top, and the uncounted state at a charge of +3 misses being stable by 0.33 eV.", "This Ba has no valence electron left to give once the defect's charge is −2, so at 0, +2 and +4 the further holes are on the host's atoms.", "Only the nearest neighbours are listed, so longer bonds may be left out."], "on DD-RSH-CAM": ["The defect's levels aren't settled, since at a charge of +3 a rearrangement reached the far half of the cell. Started from the same rearrangement, the perfect supercell gains nothing that matters in PBEsol, so the rearrangement is the defect's own, and reaches too far for this cell. The study goes on without counting those runs of the defect, so none of the numbers below is settled. That leaves no calculated state at a charge of +3, though one there may be stable. It may lie far lower, so any formation energy below may be far too high, and any charge beyond those that were calculated is a guess.", "Our DFT code then relaxed the perfect cell and eight of the defect's structures in DD-RSH-CAM, on the same lattice. The perfect cell's atoms moved by up to 0.17 Å, which gained 0.35 eV, and the defect's structures were given the same moves beforehand. The valence-band top and the gap of 4.42 eV are DD-RSH-CAM's by our DFT code for the crystal's own cell, whose atoms were relaxed likewise, but on a k-mesh and with its symmetry kept. That widened the gap by 0.08 eV. DD-RSH-CAM's share of exact exchange falls from 100% at short range to 18% at long range, which is the inverse of the crystal's electronic permittivity, and is half way between at 0.4 Å. Where a band edge is made of d levels whose shell isn't full, DD-RSH-CAM's gap can be far too wide: by 1 to 3 eV in the monoxides from MnO to NiO (Liu et al., 2020, J. Phys.: Condens. Matter 32, 015502). In our tests it is 0.7 eV too wide in TiO₂, whose shell is empty, and in LiCoO₂, whose cobalt has no moment, it is 6.5 eV where HSE06 gives 4.2.", "At each structure's end our DFT code searched for a lower electronic state, with the net spin free. The atoms were held in that search, so it can miss a state that is lower only once they have moved. For the states that count it found none more than 0.03 eV lower.", "Its levels in DD-RSH-CAM aren't settled, since not every run finished soundly.", "Counting from the valence-band top, the study from r²SCAN's energies, in HSE06's gap of 3.9 eV, has (+4/+2) unsettled at 0.87 eV; (+2/0) at 0.91 eV; (0/−2) at 0.97 eV. That puts (+2/0) 2.94 eV and (0/−2) 2.88 eV below HSE06's conduction-band bottom.", "These further numbers aren't settled. States at a charge of +4, +2, +1 and 0 aren't counted, since in the hybrid even the atoms far from the defect moved a long way. A state at a charge of +3 isn't counted, since a rearrangement reached the far half of the cell before the hybrid's own relaxation. If they are counted, then by DD-RSH-CAM's own states, at +4, +3, +2, +1, 0, −1 and −2, the metastable (−1/−2) lies 1.11 eV above the valence-band top, (+4/−2) lies 1.21 eV above the valence-band top, the uncounted state at a charge of +3 misses being stable by 0.38 eV, the uncounted state at a charge of +2 misses being stable by 0.03 eV, the uncounted state at a charge of +1 misses being stable by 0.42 eV and the uncounted state at a charge of 0 misses being stable by 0.00 eV."]}, "run_times": ["HSE06 single point, with a search for lower states, in our DFT code (80 atoms): 17 s on one H100.", "HSE06 relaxation, with a search for lower states, in our DFT code (80 atoms): 17 s on one H200.", "HSE06 band edges of the host in our DFT code (40 atoms): 43 s on 16 vCPUs (AMD EPYC).", "HSE06 relaxation of the host's own cell in our DFT code (40 atoms): 519 s on 8 vCPUs (Intel Xeon).", "HSE06 band edges of the host in our DFT code (40 atoms): 272 s on 8 vCPUs (Intel Xeon).", "HSE06 relaxation, with a search for lower states, in our DFT code, 8 runs (80 atoms): 866 to 5,262 s each on 8 vCPUs (AMD EPYC, Intel Xeon).", "DD-RSH-CAM single point, with a search for lower states, in our DFT code (80 atoms): 790 s on 8 vCPUs (AMD EPYC).", "DD-RSH-CAM relaxation, with a search for lower states, in our DFT code, 10 runs (80 atoms): 965 to 10,290 s each on 8 vCPUs (AMD EPYC, Intel Xeon).", "DD-RSH-CAM band edges of the host in our DFT code (40 atoms): 105 s on 16 vCPUs (AMD EPYC).", "DD-RSH-CAM relaxation of the host's own cell in our DFT code (40 atoms): 431 s on 8 vCPUs (AMD EPYC).", "DD-RSH-CAM band edges of the host in our DFT code (40 atoms): 444 s on 8 vCPUs (Intel Xeon).", "HSE06 single point, with a search for lower states, in our DFT code (80 atoms): 1,290 s on 8 vCPUs (Intel Xeon)."]}